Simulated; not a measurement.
{"formula": "La2Ir2In3", "space_group": "C2/m", "property": "plasma frequency and Fermi velocity", "method": {"name": "r²SCAN", "program": "The DFT code and BoltzTraP2 26.3.1", "known_error": "In our tests on 28 metals, its plasma frequencies missed the measured ones by 13% in the median and were mostly too high, most of all in the magnets Fe and FeSn, at 1.7 and 2.6 times the measured."}, "notes": ["BoltzTraP2 interpolated the bands from 1016 irreducible k-points. The sums over the Fermi surface are at 300 K, without spin–orbit coupling. The plasma frequency is Drude's, unscreened. All electrons are taken to have one mean free path λ, which isn't calculated. Correlations that make electrons heavier are left out."], "structure": {"cell": {"a": 10.581, "b": 4.431, "c": 7.65, "beta": 113.49}, "sites": [["La", "4i", 0.3535, 0, 0.217], ["Ir", "4i", 0.3575, 0, 0.8026], ["In", "2a", 0, 0, 0], ["In", "4i", 0.1352, 0, 0.444]], "relaxed_in": "r²SCAN", "starting_structure": "a calculated one from the Alexandria database"}, "values": {"plasma_frequency_eV": 3.69, "rms_fermi_velocity_1e5_m_per_s": 4.74, "resistivity_times_mean_free_path_1e-16_ohm_m2": 18.4, "lowest_plasma_frequency_eV": 2.78, "highest_plasma_frequency_eV": 4.31, "resistivity_times_mean_free_path_along_best_axis_1e-16_ohm_m2": 13.6, "resistivity_times_mean_free_path_along_worst_axis_1e-16_ohm_m2": 27.8}, "ground_state": {"method": "r²SCAN", "program": "dft", "energy_above_hull_meV_per_atom": 52, "magnetic_order": "none"}, "notes_on_the_results": {"notes": ["The plasma frequency is 4.31 eV along c, 3.82 along b and 2.78 normal to the bc plane, with a root mean square of 3.69. On their own k-mesh, these sums have 0.54 states per eV and atom at the Fermi level.", "The resistivity times λ is 13.6 × 10⁻¹⁶ Ω m² along c, 18.6 along b and 27.8 normal to the bc plane, with a harmonic mean of 18.4."]}, "run_times": {"this_property": ["r²SCAN single point with band energies, 5 runs (7 atoms, 288 k-points): from 11 s (bands at 134 k-points) to 20 s (bands at 1,016 k-points) on 16 vCPUs (AMD EPYC), summing to 74 s.", "BoltzTraP2, band interpolation and Boltzmann transport, 3 runs (7 atoms, 5 bands): from 4 s (134 irreducible k-points) to 8 s (1,016 irreducible k-points) on 4 vCPUs (AMD EPYC), summing to 16 s.", "Together these used 21 vCPU-minutes."]}}